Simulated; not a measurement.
{"formula": "CsC2N7O6", "space_group": "P-1", "property": "Bader charges", "method": {"name": "r²SCAN, with Bader's analysis of the density", "program": "our DFT code", "known_error": "In our tests on over 100 crystals, our DFT code's and VASP's mean charges of an element differed by 0.01 e in the median, and by about 0.3 e at most, in perchlorates, where our DFT code's match a calculation with all the electrons."}, "notes": ["Sites are numbered by element in the order of the structure's list, and are given only where an element's atoms differ by 0.05 e or more.", "A Bader charge is not an oxidation state: in a salt it's usually smaller, and in an alloy it also counts how the atoms share the space.", "Our own script averages the atoms' charges, and gives any maximum of the density on a bond between two like atoms of a non-metal or metalloid to those atoms.", "The remaining notes are on the crystal's structure and ground state.", "The gap in r²SCAN is typically 20 to 30% too narrow, by our tests."], "values": {"mean_charges_e": {"Cs": 0.93, "C": 0.84, "N": -0.01, "O": -0.43}, "charges_of_unlike_sites_e": {"C1": 0.6, "C2": 1.08, "N1": 0.54, "N2": 0.54, "N3": -0.14, "N4": -0.17, "N5": -0.67, "N6": 0.56, "N7": -0.71}, "mean_basin_volumes_Å3": {"Cs": 37.3, "C": 6.0, "N": 10.7, "O": 17.0}}, "structure": {"cell": {"a": 6.04, "b": 7.849, "c": 10.231, "alpha": 83.8, "beta": 78.85, "gamma": 87.55}, "sites": [["Cs", "2i", 0.2356, 0.2025, 0.3323], ["C", "2i", 0.3365, 0.2812, 0.774], ["C", "2i", 0.4927, 0.7029, 0.3491], ["N", "2i", 0.1647, 0.1439, 0.7651], ["N", "2i", 0.2064, 0.4481, 0.8098], ["N", "2i", 0.2283, 0.6233, 0.5056], ["N", "2i", 0.2859, 0.7788, 0.5233], ["N", "2i", 0.3551, 0.5721, 0.3952], ["N", "2i", 0.4368, 0.2165, 0.9021], ["N", "2i", 0.4533, 0.833, 0.4252], ["O", "2i", -0.0026, 0.5522, 0.1724], ["O", "2i", 0.0633, 0.1729, 0.674], ["O", "2i", 0.1475, 0.021, 0.8487], ["O", "2i", 0.3249, 0.5648, 0.8194], ["O", "2i", 0.3347, 0.2611, 0.0073], ["O", "2i", 0.396, 0.874, 0.1164]], "relaxed_in": "r²SCAN", "starting_structure": "a measured one from the Crystallography Open Database"}, "ground_state": {"method": "r²SCAN", "program": "our DFT code", "energy_above_hull_meV_per_atom": 728, "magnetic_order": "none"}, "notes_on_the_results": {"notes": ["The basins leave out 4% of the cell, where the density is under 0.001 electrons per bohr³."]}, "run_times": {"this_property": ["Our DFT code, r²SCAN single point with Bader charges (32 atoms, 90 k-points): 23 s on 16 vCPUs (AMD EPYC)."]}}